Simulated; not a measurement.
{"formula": "SnSb6Te10", "space_group": "R-3m", "property": "Mössbauer parameters", "of": {"nucleus": "121Sb"}, "method": {"name": "r²SCAN+rVV10", "program": "dft", "known_error": "These runs use's own PAW data, which differ from the ground state's."}, "notes": ["The parameters are for atoms at rest. Velocities are for the γ ray of 37.13 keV. The coupling is eQVzz, for the ground level's tabulated quadrupole moment Q of −543 mb (Stone, IAEA, INDC(NDS)-0833, 2021). A site's number counts its element's sites in the structure's order.", "Spin–orbit coupling is left out, which can move the gradients at and beside Sn, Sb and Te. In our tests it moved some heavy elements' by next to nothing, and Bi's in Bi₂Se₃ by over half.", "The remaining notes are on the crystal's structure and ground state.", "The ground state's band edges weren't searched for again with spin–orbit coupling, so its gap with that may be too wide. The ground state's two gaps alone don't show whether spin–orbit coupling has inverted the bands.", "Without spin–orbit coupling, a narrow gap in r²SCAN+rVV10 of a compound of Sb, Te, Hg or Tl can be too wide as well as too narrow.", "With spin–orbit coupling a gap in r²SCAN+rVV10 is usually too narrow, unless the bands are inverted, so it needn't be nearer the real one than the gap without."], "caution": "Some of these results are doubtful; see the notes after them.", "structure": {"cell": {"a": 4.307, "c": 103.674}, "sites": [["Sn", "3a", 0, 0, 0], ["Sb", "6c", 0, 0, 0.2351], ["Sb", "6c", 0, 0, 0.2959], ["Sb", "6c", 0, 0, 0.4696], ["Te", "6c", 0, 0, 0.0536], ["Te", "6c", 0, 0, 0.1172], ["Te", "6c", 0, 0, 0.1808], ["Te", "6c", 0, 0, 0.3516], ["Te", "6c", 0, 0, 0.4153]], "relaxed_in": "r²SCAN+rVV10", "starting_structure": "a guess, made by putting other elements into another crystal's structure, and relaxing or resizing it with learned potentials"}, "values": {"sites": {"Sb1": {"isomer_shift_mm_per_s": -6.12, "quadrupole_coupling_mm_per_s": -0.3, "Vzz_1e21_V_per_m2": 0.68, "asymmetry": 0, "Vzz_axis": "along c"}, "Sb2": {"isomer_shift_mm_per_s": -6.11, "quadrupole_coupling_mm_per_s": -0.01}, "Sb3": {"isomer_shift_mm_per_s": -6.11, "quadrupole_coupling_mm_per_s": -0.3, "Vzz_1e21_V_per_m2": 0.68, "asymmetry": 0, "Vzz_axis": "along c"}}, "mean_isomer_shift_mm_per_s": -6.12}, "ground_state": {"method": "r²SCAN+rVV10", "program": "dft", "energy_above_hull_meV_per_atom": 0, "magnetic_order": "none"}, "notes_on_the_results": {"notes": ["At Sb1, a coarser mesh of k-points changes the quadrupole coupling by 0.02 mm/s.", "At Sb2, a coarser mesh of k-points changes the quadrupole coupling by 0.01 mm/s.", "So its gradient, in 10²¹ V/m², isn't given as a value: Vzz = +0.029 along c and η = 0.", "At Sb3, a coarser mesh of k-points changes the quadrupole coupling by 0.03 mm/s.", "By Löwdin's projections in the DFT code, Sb1's valence shell holds 1.93 s and 2.76 p electrons, of which the p orbital along the axis of Vzz holds 0.92 electrons, and the two across it 0.92 each on average; Sb2's valence shell holds 1.93 s and 2.76 p electrons, of which the p orbital along the axis of Vzz holds 0.92 electrons, and the two across it 0.92 each on average; Sb3's valence shell holds 1.93 s and 2.76 p electrons, of which the p orbital along the axis of Vzz holds 0.92 electrons, and the two across it 0.92 each on average. These counts move charge from anions to cations, so they compare only between sites with like neighbours, and to about 0.03 electron. In our tests an imbalance of under 0.2 electron followed the gradient poorly. In a few test crystals an s electron was worth about −19 mm/s of shift, and a p electron +1.", "The isomer shift is against InSb, from the density at the nucleus by a straight line that is fitted to the measured shifts of 16 sites. How well it ranks similar crystals hasn't been tested."]}, "run_times": {"this_property": ["r²SCAN+rVV10 single point with electric field gradients (17 atoms, 484 k-points): 2.6 min on 4 vCPUs (Intel Xeon).", "r²SCAN+rVV10 single point with electric field gradients on a coarser k-mesh as a check (17 atoms, 196 k-points): 65 s on 4 vCPUs (Intel Xeon).", "r²SCAN+rVV10 single point (17 atoms, 100 k-points): 27 s on 16 vCPUs (AMD EPYC).", "Together these used 22 vCPU-minutes."]}}